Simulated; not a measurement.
{"formula": "V3BrCl7", "space_group": "Cm", "property": "effective masses", "method": {"name": "r²SCAN+U+rVV10 without spin–orbit coupling or phonons, as the bare bands' conductivity masses, averaged over each edge's carriers at 300 K", "program": "The DFT code and BoltzTraP2 26.3.1"}, "notes": ["The layers lie in the ab plane.", "A carrier's mass is the harmonic mean over directions.", "The distance to the next band is the least at one k-point, among the states within 0.1 eV of the edge.", "A density-of-states mass is that of one band with both spins which would hold as many carriers.", "The moments are held in their order, which a real crystal may have lost at 300 K. Another order, even of nearly the same energy, can halve or double a heavy mass.", "Values are capped at 50 mₑ. A heavier mass is only rough, and the interpolation's noise can make it far too light.", "These masses can depend strongly on the U, and with the same U two codes differed by a quarter in one of our tests. Real carriers in such a crystal may hop as small polarons, which are left out.", "Coordinates of k are in the reciprocal axes of the conventional cell.", "The remaining notes are on the crystal's structure and ground state.", "In our tests on five chlorides and bromides, the gap in r²SCAN with a U was up to 1.5 eV too narrow.", "r²SCAN+U+rVV10 can choose the wrong magnetic order, or give one to a crystal that really has none."], "caution": "Some of these results are doubtful; see the notes after them.", "values": {"electron_mass_mₑ": 6.5, "electron_masses_by_direction_mₑ": {"along b": 3.8, "along a": 5.6, "normal to the ab plane": "over 50"}, "electron_mass_within_layers_mₑ": 4.5, "electron_density_of_states_mass_mₑ": 7.0, "effective_density_of_conduction_states_at_300_K_per_cm3": 4.6e+20, "conduction_bottom_at": "zone-boundary point k = (1, 0, −0.5)", "distance_to_the_next_conduction_band_of_its_spin_eV": 0.14, "distance_to_the_conduction_bottom_of_the_other_spin_eV": 1.75, "hole_mass_mₑ": 12, "hole_masses_by_direction_mₑ": {"along b": 7.2, "at 3° from a": 9.2, "at 3° from the normal to the ab plane": "over 50"}, "hole_mass_within_layers_mₑ": 8.1, "hole_density_of_states_mass_mₑ": 8.9, "effective_density_of_valence_states_at_300_K_per_cm3": 6.7e+20, "valence_top_at": "zone-boundary point k = (1, 0, −0.5)", "distance_to_the_next_valence_band_of_its_spin_eV": 0.33, "distance_to_the_valence_top_of_the_other_spin_eV": 1.99}, "structure": {"cell": {"a": 12.439, "b": 7.142, "c": 8.415, "beta": 136.46}, "sites": [["V", "2a", 0, 0, 0], ["V", "4b", 0.248, 0.2484, -0.0001], ["Br", "2a", 0.6984, 0, 0.7289], ["Cl", "2a", 0.2125, 0, 0.7753], ["Cl", "2a", 0.2857, 0, 0.2437], ["Cl", "2a", 0.7842, 0, 0.2236], ["Cl", "4b", 0.0151, 0.2408, 0.221], ["Cl", "4b", 0.4809, 0.2589, 0.7762]], "relaxed_in": "r²SCAN+U+rVV10 (U = 1 eV on V)", "starting_structure": "a calculated one from the Alexandria database"}, "ground_state": {"method": "r²SCAN+U+rVV10", "program": "dft", "energy_above_hull_meV_per_atom": 12, "magnetic_order": "ferromagnetic", "kind_of_order_is_decided_in_this_method": false}, "notes_on_the_results": {"notes": ["Electrons, whose edge lies at the zone-boundary point k = (1, 0, −0.5): 3.75 mₑ along b, 5.56 along a and 65 normal to the ab plane, with a harmonic mean of 6.49. Within the layers the mass runs from 3.75 mₑ along b to 5.56 along a, with a harmonic mean of 4.48. Their density-of-states mass, that of one band with both spins which would hold as many carriers as all their valleys do, is 7.00 mₑ. At the edge's own wavevector, the next band of its spin lies 0.27 eV higher. Among the states within 0.1 eV of the edge, that vertical distance falls to about 0.14 eV. The other spin's edge lies about 1.75 eV higher.", "Holes, whose edge lies at the zone-boundary point k = (1, 0, −0.5): 7.24 mₑ along b, 9.23 at 3° from a and 120 at 3° from the normal to the ab plane, with a harmonic mean of 11.8. Within the layers the mass runs from 7.24 mₑ along b to 9.25 along a, with a harmonic mean of 8.12. Their density-of-states mass, that of one band with both spins which would hold as many carriers as all their valleys do, is 8.93 mₑ. At the edge's own wavevector, the next band of its spin lies 0.52 eV lower. Among the states within 0.1 eV of the edge, that vertical distance falls to about 0.33 eV. The other spin's edge lies about 1.99 eV lower.", "The gap of these bands, 0.17 eV, is well under HSE06's, 1.07, but HSE06 can overstate the gaps of such compounds, so either may be the nearer.", "The real crystal may be a metal, without these band edges.", "The remaining notes are on the crystal's structure and ground state.", "The magnetic order is undecided, since the lowest states are too close to rank with confidence."], "on_the_method": {"known_error": "We have no test on magnets or on bands as narrow as its electrons' and holes', whose masses depend strongly on the functional and the U, and whose real carriers often hop as small polarons."}}, "run_times": {"this_property": ["r²SCAN+U+rVV10 single point with band energies, 5 runs (11 atoms, 360 k-points, spin-polarised): from 40 s (bands at 262 k-points) to 1.9 min (bands at 287 k-points) on 16 vCPUs, summing to 5.8 min.", "BoltzTraP2, band interpolation and Boltzmann transport (11 atoms, 5 bands, 589 irreducible k-points): 7 s on 4 vCPUs (AMD EPYC).", "Together these used 93 vCPU-minutes."]}}